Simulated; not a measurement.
{"formula": "Pb2(CN2)Br2", "space_group": "C2/m", "property": "refractive index and optical absorption", "method": {"name": "r²SCAN with spin–orbit coupling, by independent particles, with the shift that would give HSE06's gap without the coupling, and without excitons, local fields or phonons", "program": "dft", "known_error": "In our tests it missed 15 measured gaps of compounds of Tl, Pb or Bi by 0.4 eV on average, mostly too low, and eight refractive indices were 4% too high."}, "notes": ["Each transition is smeared by 0.1 eV, which limits how well an onset is placed.", "Local fields, which are strong in a molecule or a molecular ion, would lower the index most along its bonds, and can halve the birefringence.", "In our tests on five halides of Tl or Pb, HSE06's gap with the coupling was 0.4 to 1.0 eV narrower than the measured one.", "The remaining notes are on the crystal's structure and ground state.", "Without spin–orbit coupling, the gap in r²SCAN+rVV10 of a halide of Tl or Pb is typically about 10% too narrow.", "With spin–orbit coupling a gap in r²SCAN+rVV10 is usually too narrow, so it needn't be nearer the real one than the gap without."], "values": {"refractive_index_at_long_wavelengths": 2.39, "electronic_permittivity": 5.72, "refractive_index_at_589_nm": 2.57, "refractive_index_at_589_nm_by_polarisation": {"at 18° from c": 2.32, "along b": 2.39, "at 10° from a": 2.96}, "birefringence_at_long_wavelengths": 0.521, "birefringence_at_589_nm": 0.645, "abbe_number": 9.2, "onset_of_direct_absorption_at_1_per_μm_eV": 3.0, "onset_above_band_gap_eV": 0.27, "onset_of_direct_absorption_at_10_per_μm_eV": 3.34, "direct_absorption_at_589_nm_per_μm": 0, "efficiency_of_an_ideal_solar_cell_0.5_μm_thick_by_direct_absorption_percent": 4.7}, "structure": {"cell": {"a": 9.891, "b": 4.184, "c": 7.766, "beta": 97.39}, "sites": [["Pb", "4i", 0.3111, 0, 0.2125], ["C", "2a", 0, 0, 0], ["N", "4i", 0.1176, 0, 0.9638], ["Br", "4i", 0.3745, 0, 0.657]], "relaxed_in": "r²SCAN+rVV10", "starting_structure": "a calculated one from the Alexandria database"}, "ground_state": {"method": "r²SCAN+rVV10", "program": "dft", "energy_above_hull_meV_per_atom": 0, "magnetic_order": "none"}, "notes_on_the_results": {"notes": ["Every transition is moved up by 0.41 eV, which without the coupling would make the least direct gap 3.16 eV, as in HSE06. The coupling narrows r²SCAN's least direct gap by 0.33 eV, to 2.42 eV, which the shift makes 2.83 eV. It narrows r²SCAN's band gap by 0.41 eV, and the same change turns the 3.14 eV in HSE06 into 2.73 eV.", "Some polarisation reaches 1 per μm at 2.93 eV, and at 3.18 eV all of them do, a spread of 0.25 eV. The first polarisation lies perpendicular to the bc plane and the last along c, 87° apart.", "Up to 10 eV, the mean ε₂, smoothed by 0.1 eV, has peaks of 5.9 at 3.7 eV, 8.2 at 4.5 eV, 9.6 at 5.0 eV and 6.9 at 6.0 eV.", "Sunlight (AM1.5G) offers 3.7 mA/cm² above the band gap of 2.73 eV, of which a film 500 nm thick on a mirror, with no reflection at its front, absorbs 2.1 by direct transitions. With only the radiative loss of a perfect absorber with that gap, a film's efficiency would be 4.7%.", "Without the coupling, by the same functional and shift, absorption would reach 1 per μm at 3.68 eV, which is 0.54 eV above its band gap of 3.14 eV; the spread between polarisations would be 0.23 eV; the index at 589 nm would be 2.45; the Abbe number would be 13.8; a film's efficiency would be 1.1%."]}, "run_times": {"this_property": ["r²SCAN single point, 2 runs (7 atoms): 7 s (60 k-points) and 9 s (240 k-points) on 4 vCPUs (Intel Xeon).", "r²SCAN single point with band energies, 3 runs (7 atoms, 60 k-points): from 7 s (bands at 22 k-points) to 16 s (bands at 132 k-points) on 4 vCPUs (Intel Xeon), summing to 35 s.", "HSE06 single point with band energies (7 atoms, 60 k-points, bands at 6 k-points): 12 s on 16 vCPUs (Intel Xeon).", "r²SCAN+SOC single point with band energies (7 atoms, 60 k-points, with a search for the band edges over many further k-points): 16 s on 16 vCPUs (Intel Xeon).", "r²SCAN+SOC single point with independent-particle optics (7 atoms, 162 k-points, 4,374-point k-mesh for the optics, 118 bands): 5.4 min on 16 vCPUs (Intel Xeon).", "r²SCAN single point with independent-particle optics (7 atoms, 162 k-points, 4,374-point k-mesh for the optics, 59 bands): 23 s on 16 vCPUs (AMD EPYC).", "r²SCAN single point with independent-particle optics (7 atoms, 108 k-points, 59 bands, k·p interpolation between the k-points): 37 s on 4 vCPUs (Intel Xeon).", "Together these used 1.8 vCPU-hours."]}}